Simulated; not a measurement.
{"defect": "interstitial O", "place": "3.3 Å inside the electrode from interface 1", "stack": "amorphous SiO₂ between TaN(001) electrodes with 4.0 more O per nm²", "series": ["Interstitial O, in a stack of amorphous SiO₂ between TaN(001) electrodes with 4.0 more O per nm², by its depth", "Interstitial O inside the electrode, for amorphous SiO₂ between electrodes, by the electrode"], "model": "The clean cell has 281 atoms and an area of 126 Å², with sides of 11.2 and 11.2 Å. It repeats the electrode and the oxide with no vacuum, so it's a shorted capacitor with two interfaces, whose outer planes of metal are 19.9 Å apart. The electrode is 5 atomic planes of stoichiometric rock-salt TaN(001). It has r²SCAN's lattice. The oxide has 5 O atoms beyond its formula for each interface. The learned potential PET-MAD melted the oxide and cooled it over 19 ps to its bulk's density, with springs that kept the electrode whole, the silica fully bonded and the layers from mixing. r²SCAN took the lowest of 3 such stacks, tried 28 local disturbances on it (none of the last round lowered it by over 0.06 eV), and relaxed its atoms and period. It is one model, and a real interface has many structures. A barrier comes from a straight line through the oxide's inner potentials, extended towards the metal, though in a glass they can bend. ", "method": "Plane-wave PAW DFT, with waves that fade out about a cutoff of 510 eV and end at 561, a shifted 2×2×1 k-mesh and 0.2 eV of Gaussian smearing, extrapolated to none. The meta-GGA r²SCAN relaxed all the atoms. The screened hybrid HSE06, the meta-GGA LAK and the GGA PBEsol are single points on its structures. Each functional's last run had a search for lower electronic states, and a free spin unless a note says otherwise. A hybrid gives the oxide the widest gap of these, and is the least suited to the metal. The learned potential PET-MAD tried it in 14 voids of this region, and relaxed 30 more starts around the best. r²SCAN relaxed 5 of the resulting forms. Before r²SCAN's lowest form was chosen, another learned potential relaxed 64 distortions of the best so far, and r²SCAN relaxed 3 of the new forms that it gave. The lattice is the clean stack's. Every formation energy includes r²SCAN's step to a 4×4×1 mesh, which is +0.08 eV. The oxide's band edges are its bulk's in the same functional, lined up by the potential at its inner atoms. A glass's lie in the tails of its bands. The cell is neutral, so any charge on the defect comes from the electrodes, whose Fermi level sets it. Every value is for this cell's 8.0 × 10¹³ defects per cm², with no correction to a lone defect. Inside the oxide that density favours smaller charges, lowers a positive defect's levels and raises a negative one's. No value has vibrations or temperature.", "known_errors": "Against 10 measured barriers for electrons, in stacks with stoichiometric interfaces, HSE06 was 1.34 eV off on average (42% of their size), mostly too low. That failed our check, as it did no better between like cases than predicting no change. Against 8 measured barriers for electrons, in stacks with oxidised interfaces, HSE06 was 0.80 eV off on average (25% of their size), mostly too low. That failed our check, as it did no better between like cases than predicting no change. A defect's shift of the barrier had the measured sign in 9 of 9 cases in HSE06, as a median over sites, though 7 of those medians were under 0.1 eV. No formation energy or size of a shift was checked. Where this model's barriers differ from a real gate's, a defect inside the oxide can take another charge there, and its energy differs by about its charge times that. In r²SCAN, doubling the cell's area (at one k-point) lowered the formation energies of charged defects inside the oxide by 0.07 to 0.21 eV in HfO₂ (four cases, averaging 3.5% of their mean size) and by 0.4 to 0.5 eV in SiO₂ (three, 23%). It moved two in amorphous Al₂O₃ by −0.1 and +0.7 eV, the second of which had rebuilt the small cell's glass, and two at an interface by up to 0.06 eV. A harder search, from other random starts, agreed within 0.02 eV in 22 of 23 sampled cases, and lowered one O vacancy in a glass by 1.4 eV (23%). Both used only PET-MAD. Further starts from another learned potential lowered 5 of 50 cases by over 0.1 eV, by a median of 0.4 eV (19%) and up to 4.8, and the method says whether this case had those. No search annealed, so a lower form can still be missed, above all in a glass.", "conventions": "A formation energy exchanges atoms with O₂ molecules. Edges and peaks count from the Fermi level, and the near atoms' places from the defect, with z rising through the oxide from interface 1 to 2. The barrier runs from the Fermi level to the oxide's conduction edge. The bands' shift fades towards a far electrode because the two are shorted. The barrier's shift follows that of the bands back to the nearer interface, and a positive one raises the electrode's effective work function.", "formation_energy_eV": {"HSE06": -0.7, "LAK": -2.16, "r²SCAN": -1.42, "PBEsol": -0.57}, "electron_barrier_of_the_clean_interface_eV": {"HSE06": 3.34, "LAK": 2.73, "r²SCAN": 3.01, "PBEsol": 2.63}, "shift_of_that_barrier_eV": {"HSE06": -0.42, "LAK": -0.39, "r²SCAN": -0.38, "PBEsol": -0.35}, "agreement_of_the_functionals": {"formation_energy": "the same sign in all, with a spread of 1.59 eV, or 131% of its mean size", "shift_of_the_barrier": "the same sign in all, with a spread of 0.07 eV, or 18% of its mean size"}, "relaxed_structure": {"r²SCAN": {"bonds_angstrom": {"O282": {"Ta96": 2.03, "Ta66": 2.05, "Ta73": 2.05, "Ta95": 2.1}}, "new_bonds_between_host_atoms_angstrom": {"Ta118–O218": 2.24, "Ta124–O134": 2.75}, "broken_bonds_angstrom": {"N61–Ta95": 3.12, "N62–Ta96": 2.96, "Ta66–N84": 3.06, "Ta73–N91": 3.41, "N90–Ta124": 2.96}, "largest_move_of_a_host_atom_angstrom": {"within 5 Å": 0.77, "beyond": 0.53}, "near_atoms_angstrom": {"O282": [0.0, 0.0, 0.0], "Ta96": [-1.31, 1.0, 1.2], "Ta66": [0.8, 1.39, -1.27], "Ta73": [-0.75, -1.07, -1.58], "Ta95": [1.19, -0.83, 1.52], "N61": [1.53, -0.73, -1.58], "N91": [-1.03, -1.11, 1.81], "N84": [0.72, 1.39, 1.78], "N62": [-1.33, 1.02, -1.76], "N90": [1.6, -2.72, 0.54], "N69": [-0.49, -3.13, -1.1], "Ta74": [-3.23, 0.57, -0.9], "Ta101": [-0.38, -3.13, 1.32], "Ta87": [2.7, 1.91, 0.93], "N83": [3.32, -0.21, 0.99], "Ta67": [-1.68, 2.95, -1.03], "Ta102": [-3.07, -1.43, 1.05]}}}, "other_minima_without_the_electronic_search": {"r²SCAN": [{"eV_higher": 0.24, "bonded_to": "four Ta"}, {"eV_higher": 0.27, "bonded_to": "five Ta"}, {"eV_higher": 0.58, "bonded_to": "four Ta"}, {"eV_higher": 0.76, "bonded_to": "four Ta"}, {"eV_higher": 1.08, "bonded_to": "four Ta"}]}, "electrons": {"HSE06": {"oxide_edges_nearest_the_defect_in_the_clean_stack_eV": {"valence": -4.13, "conduction": 3.34}, "bader_charges": {"O282": -1.32, "Ta96": 2.04, "Ta66": 1.92, "Ta73": 2.01, "Ta95": 1.84}, "their_changes_from_the_clean_stack": {"Ta96": 0.32, "Ta66": 0.16, "Ta73": -0.1, "Ta95": -0.01}, "spin_on_the_near_atoms_muB": 0.0, "shift_of_the_oxide's_bands_eV_by_distance_from_that_interface": {"4 Å": -0.31, "7 Å": -0.29, "10 Å": -0.26, "13 Å": -0.19, "16 Å": -0.11}}, "LAK": {"oxide_edges_nearest_the_defect_in_the_clean_stack_eV": {"valence": -3.49, "conduction": 2.73}, "bader_charges": {"O282": -1.32, "Ta96": 2.11, "Ta66": 1.98, "Ta73": 2.06, "Ta95": 1.9}, "their_changes_from_the_clean_stack": {"Ta96": 0.31, "Ta66": 0.14, "Ta73": -0.1, "Ta95": -0.03}, "spin_on_the_near_atoms_muB": 0.0, "shift_of_the_oxide's_bands_eV_by_distance_from_that_interface": {"4 Å": -0.29, "7 Å": -0.27, "10 Å": -0.24, "13 Å": -0.18, "16 Å": -0.11}}, "r²SCAN": {"oxide_edges_nearest_the_defect_in_the_clean_stack_eV": {"valence": -3.36, "conduction": 3.01}, "bader_charges": {"O282": -1.29, "Ta96": 2.0, "Ta66": 1.89, "Ta73": 1.97, "Ta95": 1.82}, "their_changes_from_the_clean_stack": {"Ta96": 0.28, "Ta66": 0.15, "Ta73": -0.09, "Ta95": -0.01}, "spin_on_the_near_atoms_muB": 0.0, "shift_of_the_oxide's_bands_eV_by_distance_from_that_interface": {"4 Å": -0.28, "7 Å": -0.27, "10 Å": -0.24, "13 Å": -0.18, "16 Å": -0.1}}, "PBEsol": {"oxide_edges_nearest_the_defect_in_the_clean_stack_eV": {"valence": -3.0, "conduction": 2.63}, "bader_charges": {"O282": -1.24, "Ta96": 1.89, "Ta66": 1.8, "Ta73": 1.87, "Ta95": 1.73}, "their_changes_from_the_clean_stack": {"Ta96": 0.25, "Ta66": 0.14, "Ta73": -0.07, "Ta95": -0.01}, "spin_on_the_near_atoms_muB": 0.0, "shift_of_the_oxide's_bands_eV_by_distance_from_that_interface": {"4 Å": -0.24, "7 Å": -0.25, "10 Å": -0.22, "13 Å": -0.16, "16 Å": -0.1}}}, "run_times": ["survey of an interstitial's places with the learned potential PET-MAD (282 atoms): 201 s on 16 vCPUs (AMD EPYC).", "search of the defect's forms with the learned potential PET-MAD (282 atoms): 558 s on 16 vCPUs (AMD EPYC).", "relaxation with r²SCAN, 10 runs (281 to 282 atoms): 135 to 1,324 s each on 16 vCPUs (AMD EPYC).", "single point with r²SCAN, 4 runs (281 to 282 atoms): 427 to 1,458 s each on 32 vCPUs (AMD EPYC).", "relaxations with a learned potential, and not DFT (282 atoms): 16 s on one shared H100.", "single point with HSE06, 2 runs (281 to 282 atoms): 192 to 238 s each on one H200.", "single point with LAK, 2 runs (281 to 282 atoms): 858 to 1,620 s each on 32 vCPUs (AMD EPYC, Intel Xeon).", "single point with PBEsol, 2 runs (281 to 282 atoms): 390 to 787 s each on 32 vCPUs (AMD EPYC)."]}